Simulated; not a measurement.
{"formula": "C4H5N3I2", "space_group": "P-1", "property": "band gap", "method": {"name": "HSE06, without phonons or spin–orbit coupling, but for the values that name the coupling", "program": "dft", "known_error": "In our tests on crystals of molecules or rare-gas atoms, HSE06's gap was 2 to 4.6 eV narrower than our G₀W₀'s and 3.8 narrower than one measured band gap, though 0.3 above one edge of absorption."}, "notes": ["HSE06's band edges were sought on its k-mesh, at points where the ground state's bands lie at or near their edges, and where its own levels pointed to a narrower gap. So a place that symmetry doesn't fix is usually taken from those bands, and is only rough.", "The change that spin–orbit coupling makes to the gap is from HSE06 made self-consistent with it.", "Coordinates of k are in the reciprocal axes of the conventional cell."], "structure": {"cell": {"a": 7.202, "b": 7.403, "c": 7.956, "alpha": 82.43, "beta": 81.03, "gamma": 67.89}, "sites": [["C", "2i", 0.0866, 0.064, 0.2745], ["C", "2i", 0.1092, 0.8005, 0.7209], ["C", "2i", 0.2432, 0.4337, 0.7048], ["C", "2i", 0.2707, 0.3434, 0.886], ["H", "2i", 0.131, 0.3284, 0.9495], ["H", "2i", 0.194, 0.3498, 0.6306], ["H", "2i", 0.3138, 0.4331, 0.9595], ["H", "2i", 0.3816, 0.4475, 0.6372], ["H", "2i", 0.389, 0.1986, 0.8853], ["N", "2i", 0.0886, 0.6295, 0.7055], ["N", "2i", 0.105, 0.3442, 0.2992], ["N", "2i", 0.212, 0.1572, 0.2874], ["I", "2i", 0.1731, 0.7672, 0.2573], ["I", "2i", 0.3818, 0.8341, 0.7184]], "relaxed_in": "r²SCAN+rVV10", "starting_structure": "a measured one from the Crystallography Open Database"}, "values": {"band_gap_eV": 4.58, "gap_type": "indirect, but nearly direct", "valence_top_at": "near k = (0.36, 0.59, 0.36)", "conduction_bottom_at": "zone-boundary point k = (0.5, 0.5, 0)", "least_direct_gap_eV": 4.61, "least_direct_gap_at": "zone-boundary point k = (0.5, 0.5, 0.5)", "band_gap_with_spin_orbit_eV": 4.53, "least_direct_gap_with_spin_orbit_eV": 4.55}, "ground_state": {"method": "r²SCAN+rVV10", "program": "dft", "energy_above_hull_meV_per_atom": 389, "band_gap_eV": 3.76, "band_gap_with_spin_orbit_eV": 3.72, "magnetic_order": "none"}, "run_times": {"this_property": ["HSE06 single point with band energies, 2 runs (28 atoms): 23 s (12 k-points, bands at 3 k-points) and 30 s (18 k-points, bands at 8 k-points) on 16 vCPUs (Intel Xeon).", "HSE06+SOC single point with band energies (28 atoms, 12 k-points, bands at 3 k-points): 91 s on 32 vCPUs (Intel Xeon).", "Together these used 63 vCPU-minutes."]}}